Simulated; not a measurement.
{"formula": "HgZnTe2", "space_group": "P-4m2", "property": "effective masses", "method": {"name": "r²SCAN+rVV10 without spin–orbit coupling or phonons, as the bare bands' conductivity masses, averaged over each edge's carriers at 300 K", "program": "The DFT code and BoltzTraP2 26.3.1", "known_error": "In our tests against HSE06 with spin–orbit coupling, r²SCAN's mean masses were 8% off for the electrons of 12 semiconductors and 13% off for the holes of nine, which were mostly too light."}, "notes": ["A carrier's mass is the harmonic mean over directions.", "The distance to the next band is the least at one k-point, among the states within 0.1 eV of the edge.", "Spin–orbit coupling on its heavy atoms can change the masses markedly.", "Spin–orbit coupling splits a degenerate valence top, and can make the holes' density-of-states mass lighter.", "The remaining notes are on the crystal's structure and ground state.", "The ground state's two gaps alone don't show whether spin–orbit coupling has inverted the bands.", "Without spin–orbit coupling, a narrow gap in r²SCAN+rVV10 of a compound of Sb, Te, Hg or Tl can be too wide as well as too narrow.", "With spin–orbit coupling a gap in r²SCAN+rVV10 is usually too narrow, unless the bands are inverted, so it needn't be nearer the real one than the gap without."], "values": {"electron_mass_mₑ": 0.056, "electron_masses_by_direction_mₑ": {"in the ab plane": 0.051, "along c": 0.071}, "electron_density_of_states_mass_mₑ": 0.051, "effective_density_of_conduction_states_at_300_K_per_cm3": 2.9e+17, "conduction_bottom_at": "Γ", "distance_to_the_next_conduction_band_eV": 1.7, "hole_mass_mₑ": 0.41, "hole_masses_by_direction_mₑ": {"in the ab plane": 0.38, "along c": 0.48}, "hole_density_of_states_mass_mₑ": 0.84, "effective_density_of_valence_states_at_300_K_per_cm3": 1.9e+19, "valence_top_at": "Γ", "distance_to_the_next_valence_band_eV": 0.0}, "structure": {"cell": {"a": 4.439, "c": 6.341}, "sites": [["Hg", "1a", 0, 0, 0], ["Zn", "1c", 0.5, 0.5, 0.5], ["Te", "2g", 0, 0.5, 0.2717]], "relaxed_in": "r²SCAN+rVV10", "starting_structure": "a calculated one from the Materials Project"}, "ground_state": {"method": "r²SCAN+rVV10", "program": "dft", "energy_above_hull_meV_per_atom": 11, "magnetic_order": "none"}, "notes_on_the_results": {"notes": ["Two bands meet at the valence top.", "The remaining notes are on the crystal's structure and ground state.", "Another structure of this formula, one built by analogy in space group I-42d, lies 8 meV per atom below the crystal."]}, "run_times": {"this_property": ["r²SCAN+rVV10 single point with band energies, 4 runs (4 atoms, 245 k-points): from 11 s (bands at 50 k-points) to 18 s (bands at 242 k-points) on 4 vCPUs (AMD EPYC), summing to 62 s.", "r²SCAN+rVV10 single point with band energies, 2 runs (4 atoms, 245 k-points, bands at 320 k-points): 7 s each on 16 vCPUs (AMD EPYC).", "BoltzTraP2, band interpolation and Boltzmann transport (4 atoms, 4 bands, 644 irreducible k-points): 23 s on 4 vCPUs (AMD EPYC).", "Together these used 9.4 vCPU-minutes."]}}